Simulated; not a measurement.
{"formula": "AsS2", "space_group": "C2", "property": "Pockels effect", "method": {"name": "r²SCAN perturbation theory for χ⁽²⁾, the Raman tensors and the Born charges, and r²SCAN+rVV10 finite displacements for the vibrations at Γ, in a clamped cell at 0 K and at low optical frequency", "program": "The DFT code, with our own scripts for combining those by Veithen, Gonze and Ghosez's formula", "known_error": "In our tests on ten bulk crystals with gaps over 1.5 eV in r²SCAN, a main entry was typically 16% from the measured one and 0.6 to 1.3 times it, but three or four times off against films of AlN and GaN, and other entries were rougher."}, "notes": ["r is in Voigt's notation, with x along a, y along b and z normal to both. Symmetry gives the entries that aren't listed, and all change sign in the inverted crystal.", "Each largest value is over all polarisations of the light and directions of the field. The field's sense, which isn't given, is the one that makes r positive, and its parts' signs follow that.", "A field E changes the refractive index n by −n³rE/2.", "The electrons' and the ions' parts are given for the six largest entries only.", "The remaining notes are on the crystal's structure and ground state.", "The gap in r²SCAN+rVV10 is typically 20 to 30% too narrow, by our tests."], "structure": {"cell": {"a": 14.36, "b": 4.114, "c": 11.344, "beta": 122.79}, "sites": [["As", "4c", 0.1321, 0, 0.4415], ["As", "4c", 0.1837, 0.9013, 0.0598], ["S", "4c", 0.031, 0.2404, 0.9368], ["S", "4c", 0.0848, 0.3411, 0.5635], ["S", "4c", 0.1711, 0.7656, 0.8589], ["S", "4c", 0.207, 0.3655, 0.3583]], "relaxed_in": "r²SCAN+rVV10", "starting_structure": "a calculated one from the Open Quantum Materials Database"}, "values": {"largest_r_pm_per_V": 14.1, "largest_n3r_pm_per_V": 285, "largest_n3r_over_the_permittivity_along_the_field_pm_per_V": 23.6, "of_the_largest_r": {"light_polarised": "along b", "field": "along b", "electrons_part_pm_per_V": 5.62, "ions_part_pm_per_V": 8.52, "clamped_permittivity_along_the_field": 12.1, "vibrations_that_give_most": [{"frequency_cm-1": 161, "part_pm_per_V": 5.65, "kinetic_energy": "59% on S and 41% on As"}, {"frequency_cm-1": 186, "part_pm_per_V": 1.12, "kinetic_energy": "65% on As and 35% on S"}]}, "of_the_largest_n3r_over_the_permittivity": {"light_polarised": "along b", "field": "at θ = 67° from z and φ = 90° from x", "refractive_index": 2.723, "r_pm_per_V": 13.0, "electrons_part_pm_per_V": 5.16, "ions_part_pm_per_V": 7.84, "clamped_permittivity_along_the_field": 11.1, "vibrations_that_give_most": [{"frequency_cm-1": 161, "part_pm_per_V": 5.19, "kinetic_energy": "59% on S and 41% on As"}, {"frequency_cm-1": 186, "part_pm_per_V": 1.03, "kinetic_energy": "65% on As and 35% on S"}]}, "r_pm_per_V": {"r22": 14.1, "r12": 0.85, "r43": 0.58, "r61": 0.54, "r41": 0.51, "r52": 0.48, "r63": 0.4, "r32": 0.0}, "electrons_parts_pm_per_V": {"r22": 5.62, "r12": -0.96, "r43": 0.32, "r61": -1.17, "r41": 0.45, "r52": 0.37}, "ions_parts_pm_per_V": {"r22": 8.52, "r12": 1.81, "r43": 0.26, "r61": 1.7, "r41": 0.05, "r52": 0.1}, "refractive_indices_for_light_polarised": {"along z": 2.283, "along b": 2.723, "along a": 3.003}}, "ground_state": {"method": "r²SCAN+rVV10", "program": "dft", "energy_above_hull_meV_per_atom": 16, "magnetic_order": "none"}, "notes_on_the_results": {"notes": ["The electrons' response keeps r²SCAN's own gap, which is about 2.0 eV on its k-mesh, though a mesh can miss the band edges. The cell is clamped, as above its acoustic resonances, so the part that a piezoelectric strain adds is left out.", "The product n³r is largest for about the same light and field as r."]}, "run_times": {"this_property": ["r²SCAN DFPT Raman tensors and χ⁽²⁾ with their ground state (12 atoms, 72 k-points, 324-point k-mesh for the density and further k-points of its own for the field's response): 3.2 min on 16 vCPUs (AMD EPYC).", "r²SCAN+rVV10 finite-difference Γ-point phonons with their ground state (12 atoms, 81 k-points): 2.6 min on 16 vCPUs (AMD EPYC).", "r²SCAN DFPT permittivity and Born charges with their ground state (12 atoms, 81 k-points, further k-points of its own for the field's response): 47 s on 16 vCPUs (AMD EPYC).", "Together these used 1.7 vCPU-hours."]}}